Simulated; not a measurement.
{"material": "monolayer WSSe (S side down) on WSi₂(110)", "family": "contacts to monolayer semiconductors", "design": {"channel": "S-down-WSSe", "contact": "WSi2", "face": null}, "system": "monolayer WSSe (S side down) on WSi₂(110)", "channel": "WSSe (S side down)", "contact": "WSi₂", "contact_structure": "C11b", "contact_face": "(110)", "method": "One unstrained sheet on a slab of the contact, relaxed in r²SCAN+rVV10 by our DFT code, with 0.1 eV of Gaussian smearing, from a structure that the learned potential PET-MAD had chosen and relaxed. The free sheet's HSE06 band edges, with spin–orbit shifts from r²SCAN in VASP, are placed by the electrostatic potential at the sheet's innermost atoms. The values are the cells' weighted mean.", "check_against_measurements": {"summary": "Against published spectra of 18 monolayers on clean conductors (such as those of Bruix et al.), hole barriers were 0.20 eV off (root mean square, and 0.64 at worst), and the change from one channel to another 0.13 eV off, while three monolayer transistors' electron barriers (Xing et al. and Liu et al.) were 0.16 to 0.63 eV under the calculated ones. The change from one contact to another is much less sure: in those spectra it was 0.23 eV off, no better than predicting no change (0.20), and in devices, mostly of thicker flakes that were calculated as one sheet, it was 0.34 eV off against 0.42, a gain that rests on one laboratory's series, with only 5 of 14 large calculated changes measured at half their size or more. One more measured contact gave no result, as its relaxation didn't settle. A later comparison, with one spectrum each of MoSSe, WSSe, PtTe₂, phosphorene, arsenene and PbI₂ (such as that of Sakano et al.), was worse: their hole barriers were 0.38 eV off (0.73 for phosphorene), and a change of channel 0.41 eV, against 0.73 for predicting none. Beyond those, only the dichalcogenides of Mo and W, PtSe₂, InSe and GaSe were compared. The other properties, the metallic compounds and most of the other contacts weren't.", "properties": {"electron barrier": {"bar": "missed, with an error of 0.23 eV in a change of contact in spectra, against 0.20 for predicting no change, though it met the bar in devices and, over all the spectra, for a change of channel", "least_change_taken_as_resolved": "0.45 eV"}, "hole barrier": {"bar": "missed, with an error of 0.23 eV in a change of contact in spectra, against 0.20 for predicting no change, though it met the bar in devices and, over all the spectra, for a change of channel", "least_change_taken_as_resolved": "0.45 eV"}}, "failed": {"a barrier's change between two contacts, against spectra": "an error in a change of 0.23 eV, against a bar of 0.40 and 0.20 for predicting no change, though it beat that against devices"}}, "limits": "This is an ideal, clean and static contact to an undoped sheet, unlike a metal that is evaporated straight onto one. The free sheet's edges are moved rigidly, which leaves out the contact's screening of the gap and the mixing of their states. Barriers read from transistors can be far lower. Only pure Fe, Co and Ni have spin, and no charge density wave is looked for, though a contact's free top layer can relax into one. The sheet can shift one thin slab's work function by up to about 0.3 eV.", "notes": ["its edges are moved with the potential at its middle, so once carriers enter a band that lies on one side, the barriers can be off by about 0.3 eV"], "caution": "Some of these results are doubtful; see the notes after them.", "definitions": "The electron barrier is the sheet's conduction edge less the Fermi level, and the hole barrier the Fermi level less its valence edge. The spacing is between the two facing planes of atoms. The work of separation parts the two without letting either relax.", "free_sheet": {"structure": "Janus 2H", "lattice_A": [3.233, 3.233], "ionisation_energy_eV": 5.964, "electron_affinity_eV": 4.034}, "values": {"electron_barrier_eV": 0.436, "hole_barrier_eV": 1.494, "work_function_of_slab_underside_eV": 4.304, "vacuum_level_change_on_adding_sheet_eV": -0.546, "rigid_work_of_separation_J_per_m2": 0.899, "spacing_between_outer_planes_A": 2.638}, "cells": [{"contact_thickness": "4 planes", "contact_strains": [-0.0211, -0.0282], "area_A2": 117.67, "weight": 0.5, "values": {"electron_barrier_eV": 0.453, "hole_barrier_eV": 1.477, "work_function_of_slab_underside_eV": 4.325, "vacuum_level_change_on_adding_sheet_eV": -0.545, "rigid_work_of_separation_J_per_m2": 0.855, "spacing_between_outer_planes_A": 2.658}, "largest_force_eV_per_A": 0.03, "structure_from_learned_potential": {"cell_A": [[-3.233, 11.199, 0.0], [-8.082, -8.4, 0.0], [0.0, 0.0, 27.097]], "symbols": ["W", "S", "Se", "W", "S", "Se", "W", "S", "Se", "W", "S", "Se", "W", "S", "Se", "W", "S", "Se", "W", "S", "Se", "W", "S", "Se", "W", "S", "Se", "W", "S", "Se", "W", "S", "Se", "W", "S", "Se", "W", "S", "Se", "W", "W", "W", "W", "W", "W", "W", "Si", "Si", "Si", "Si", "Si", "Si", "Si", "Si", "Si", "Si", "Si", "Si", "Si", "Si", "W", "W", "W", "W", "W", "W", "W", "Si", "Si", "Si", "Si", "Si", "Si", "Si", "Si", "Si", "Si", "Si", "Si", "Si", "Si", "W", "W", "W", "W", "W", "W", "W", "Si", "Si", "Si", "Si", "Si", "Si", "Si", "Si", "Si", "Si", "Si", "Si", "Si", "Si", "W", "W", "W", "W", "W", "W", "W", "Si", "Si", "Si", "Si", "Si", "Si", "Si", "Si", "Si", "Si", "Si", "Si", "Si", "Si"], "positions_A": [[-10.678, -1.075, 18.301], [-10.668, 0.811, 16.844], [-10.656, 0.766, 20.059], [-12.27, 1.729, 18.369], [-12.187, 3.526, 16.743], [-12.297, 3.646, 19.993], [-13.877, 4.501, 18.186], [-13.886, 6.397, 16.57], [-13.893, 6.397, 19.832], [-9.042, 1.727, 18.368], [-9.027, 3.593, 16.843], [-9.06, 3.608, 20.056], [-10.652, 4.546, 18.308], [-10.56, 6.415, 16.745], [-10.726, 6.414, 20.0], [-12.256, 7.356, 18.187], [-12.256, 9.303, 16.737], [-12.304, 9.151, 19.986], [-7.426, 4.527, 18.358], [-7.424, 6.406, 16.874], [-7.427, 6.38, 20.093], [-9.041, 7.334, 18.386], [-9.029, 9.193, 16.876], [-9.05, 9.205, 20.093], [-10.658, 10.131, 18.36], [-10.667, 11.979, 16.838], [-10.63, 12.008, 20.051], [-4.226, 4.533, 18.179], [-4.264, 6.472, 16.732], [-4.173, 6.323, 19.994], [-5.813, 7.326, 18.387], [-5.811, 9.19, 16.883], [-5.796, 9.198, 20.097], [-7.419, 10.128, 18.386], [-7.45, 11.897, 16.735], [-7.375, 12.049, 19.995], [-9.027, 12.916, 18.295], [-9.148, 14.754, 16.722], [-8.986, 14.789, 19.979], [-0.023, 0.013, 13.857], [-2.542, 3.6, 13.951], [-4.384, -0.372, 13.854], [-6.258, -4.418, 13.849], [-5.053, 7.187, 13.859], [-6.898, 3.212, 13.858], [-8.782, -0.83, 13.855], [-9.209, 4.26, 13.964], [-8.522, -3.334, 13.892], [-2.308, 1.075, 13.894], [-4.142, -2.921, 13.954], [-2.981, 8.686, 13.956], [-4.836, 4.685, 13.897], [-6.697, 0.681, 13.963], [-7.182, 5.738, 13.967], [-6.467, -1.884, 13.97], [-8.326, -5.883, 13.915], [-2.099, -1.484, 13.955], [-9.018, 1.722, 13.943], [-2.77, 6.123, 13.91], [-4.637, 2.132, 13.903], [-10.045, 1.0, 11.615], [-1.27, 1.8, 11.615], [-3.118, -2.2, 11.615], [-8.198, 5.0, 11.615], [-3.81, 5.4, 11.615], [-5.658, 1.4, 11.615], [-7.505, -2.6, 11.615], [-7.958, 2.473, 11.658], [-7.265, -5.127, 11.658], [-1.03, -0.727, 11.658], [-6.111, 6.473, 11.658], [-9.806, -1.527, 11.658], [-3.57, 2.873, 11.658], [-5.418, -1.127, 11.658], [-5.898, 3.927, 11.658], [-5.205, -3.673, 11.658], [-10.285, 3.527, 11.658], [-4.05, 7.927, 11.658], [-7.745, -0.073, 11.658], [-1.51, 4.327, 11.658], [-3.357, 0.327, 11.658], [-8.775, -0.8, 9.404], [0.0, 0.0, 9.404], [-5.08, 7.2, 9.404], [-6.928, 3.2, 9.404], [-2.54, 3.6, 9.404], [-4.388, -0.4, 9.404], [-6.235, -4.4, 9.404], [-6.688, 0.673, 9.336], [-9.228, 4.273, 9.336], [-2.993, 8.672, 9.336], [-4.841, 4.673, 9.336], [-8.535, -3.327, 9.336], [-2.3, 1.073, 9.336], [-4.148, -2.927, 9.336], [-4.628, 2.127, 9.336], [-7.168, 5.727, 9.336], [-9.015, 1.727, 9.336], [-2.78, 6.127, 9.336], [-6.475, -1.873, 9.336], [-8.322, -5.873, 9.336], [-2.087, -1.473, 9.336], [-7.505, -2.6, 7.175], [-10.045, 1.0, 7.175], [-3.81, 5.4, 7.175], [-5.658, 1.4, 7.175], [-1.27, 1.8, 7.175], [-3.118, -2.2, 7.175], [-8.198, 5.0, 7.175], [-5.418, -1.127, 7.0], [-7.958, 2.473, 7.0], [-9.806, -1.527, 7.0], [-3.57, 2.873, 7.0], [-7.265, -5.127, 7.0], [-1.03, -0.727, 7.0], [-6.111, 6.473, 7.0], [-3.357, 0.327, 7.0], [-5.898, 3.927, 7.0], [-7.745, -0.073, 7.0], [-1.51, 4.327, 7.0], [-5.205, -3.673, 7.0], [-10.285, 3.527, 7.0], [-4.05, 7.927, 7.0]]}, "structure_after_dft": {"cell_A": [[-3.233, 11.199, 0.0], [-8.082, -8.4, 0.0], [0.0, 0.0, 27.097]], "symbols": ["W", "S", "Se", "W", "S", "Se", "W", "S", "Se", "W", "S", "Se", "W", "S", "Se", "W", "S", "Se", "W", "S", "Se", "W", "S", "Se", "W", "S", "Se", "W", "S", "Se", "W", "S", "Se", "W", "S", "Se", "W", "S", "Se", "W", "W", "W", "W", "W", "W", "W", "Si", "Si", "Si", "Si", "Si", "Si", "Si", "Si", "Si", "Si", "Si", "Si", "Si", "Si", "W", "W", "W", "W", "W", "W", "W", "Si", "Si", "Si", "Si", "Si", "Si", "Si", "Si", "Si", "Si", "Si", "Si", "Si", "Si", "W", "W", "W", "W", "W", "W", "W", "Si", "Si", "Si", "Si", "Si", "Si", "Si", "Si", "Si", "Si", "Si", "Si", "Si", "Si", "W", "W", "W", "W", "W", "W", "W", "Si", "Si", "Si", "Si", "Si", "Si", "Si", "Si", "Si", "Si", "Si", "Si", "Si", "Si"], "positions_A": [[-10.666, -1.067, 18.173], [-10.669, 0.806, 16.747], [-10.608, 0.757, 19.947], [-12.232, 1.726, 18.284], [-12.091, 3.454, 16.55], [-12.275, 3.675, 19.834], [-13.831, 4.469, 17.989], [-13.864, 6.41, 16.425], [-13.866, 6.41, 19.592], [-9.016, 1.736, 18.233], [-9.012, 3.624, 16.717], [-9.056, 3.622, 19.922], [-10.626, 4.565, 18.163], [-10.455, 6.461, 16.559], [-10.723, 6.443, 19.832], [-12.204, 7.4, 17.985], [-12.215, 9.411, 16.542], [-12.276, 9.152, 19.819], [-7.424, 4.547, 18.238], [-7.378, 6.442, 16.785], [-7.413, 6.384, 20.007], [-9.001, 7.35, 18.281], [-8.994, 9.207, 16.783], [-9.035, 9.218, 20.005], [-10.622, 10.159, 18.245], [-10.62, 11.98, 16.709], [-10.587, 12.041, 19.918], [-4.24, 4.562, 17.986], [-4.325, 6.554, 16.556], [-4.146, 6.303, 19.851], [-5.79, 7.357, 18.318], [-5.784, 9.208, 16.825], [-5.763, 9.219, 20.039], [-7.394, 10.125, 18.307], [-7.426, 11.803, 16.551], [-7.325, 12.08, 19.835], [-8.991, 12.917, 18.146], [-9.208, 14.75, 16.537], [-8.958, 14.804, 19.804], [-0.048, 0.037, 13.967], [-2.54, 3.6, 13.965], [-4.382, -0.338, 13.961], [-6.284, -4.418, 13.934], [-5.033, 7.16, 13.966], [-6.881, 3.216, 13.94], [-8.784, -0.858, 13.965], [-9.195, 4.249, 14.073], [-8.536, -3.347, 13.898], [-2.317, 1.089, 13.899], [-4.128, -2.91, 14.036], [-2.982, 8.698, 14.061], [-4.831, 4.674, 13.915], [-6.702, 0.69, 14.076], [-7.204, 5.752, 14.049], [-6.463, -1.896, 14.061], [-8.331, -5.876, 13.924], [-2.104, -1.498, 14.036], [-9.029, 1.719, 14.02], [-2.767, 6.114, 13.911], [-4.63, 2.151, 13.91], [-10.045, 1.0, 11.697], [-1.27, 1.8, 11.697], [-3.118, -2.2, 11.697], [-8.198, 5.0, 11.697], [-3.81, 5.4, 11.697], [-5.658, 1.4, 11.697], [-7.505, -2.6, 11.697], [-7.958, 2.473, 11.719], [-7.265, -5.127, 11.719], [-1.03, -0.727, 11.719], [-6.111, 6.473, 11.719], [-9.806, -1.527, 11.719], [-3.57, 2.873, 11.719], [-5.418, -1.127, 11.719], [-5.898, 3.927, 11.719], [-5.205, -3.673, 11.719], [-10.285, 3.527, 11.719], [-4.05, 7.927, 11.719], [-7.745, -0.073, 11.719], [-1.51, 4.327, 11.719], [-3.357, 0.327, 11.719], [-8.775, -0.8, 9.444], [0.0, 0.0, 9.444], [-5.08, 7.2, 9.444], [-6.928, 3.2, 9.444], [-2.54, 3.6, 9.444], [-4.388, -0.4, 9.444], [-6.235, -4.4, 9.444], [-6.688, 0.673, 9.4], [-9.228, 4.273, 9.4], [-2.993, 8.672, 9.4], [-4.841, 4.673, 9.4], [-8.535, -3.327, 9.4], [-2.3, 1.073, 9.4], [-4.148, -2.927, 9.4], [-4.628, 2.127, 9.4], [-7.168, 5.727, 9.4], [-9.015, 1.727, 9.4], [-2.78, 6.127, 9.4], [-6.475, -1.873, 9.4], [-8.322, -5.873, 9.4], [-2.087, -1.473, 9.4], [-7.505, -2.6, 7.241], [-10.045, 1.0, 7.241], [-3.81, 5.4, 7.241], [-5.658, 1.4, 7.241], [-1.27, 1.8, 7.241], [-3.118, -2.2, 7.241], [-8.198, 5.0, 7.241], [-5.418, -1.127, 7.091], [-7.958, 2.473, 7.091], [-9.806, -1.527, 7.091], [-3.57, 2.873, 7.091], [-7.265, -5.127, 7.091], [-1.03, -0.727, 7.091], [-6.111, 6.473, 7.091], [-3.357, 0.327, 7.091], [-5.898, 3.927, 7.091], [-7.745, -0.073, 7.091], [-1.51, 4.327, 7.091], [-5.205, -3.673, 7.091], [-10.285, 3.527, 7.091], [-4.05, 7.927, 7.091]]}}, {"contact_thickness": "5 planes", "contact_strains": [-0.0211, -0.0282], "area_A2": 117.67, "weight": 0.5, "values": {"electron_barrier_eV": 0.42, "hole_barrier_eV": 1.51, "work_function_of_slab_underside_eV": 4.284, "vacuum_level_change_on_adding_sheet_eV": -0.547, "rigid_work_of_separation_J_per_m2": 0.942, "spacing_between_outer_planes_A": 2.619}, "largest_force_eV_per_A": 0.019, "structure_from_learned_potential": {"cell_A": [[-3.233, 11.199, 0.0], [-8.082, -8.4, 0.0], [0.0, 0.0, 29.41]], "symbols": ["W", "S", "Se", "W", "S", "Se", "W", "S", "Se", "W", "S", "Se", "W", "S", "Se", "W", "S", "Se", "W", "S", "Se", "W", "S", "Se", "W", "S", "Se", "W", "S", "Se", "W", "S", "Se", "W", "S", "Se", "W", "S", "Se", "W", "W", "W", "W", "W", "W", "W", "Si", "Si", "Si", "Si", "Si", "Si", "Si", "Si", "Si", "Si", "Si", "Si", "Si", "Si", "W", "W", "W", "W", "W", "W", "W", "Si", "Si", "Si", "Si", "Si", "Si", "Si", "Si", "Si", "Si", "Si", "Si", "Si", "Si", "W", "W", "W", "W", "W", "W", "W", "Si", "Si", "Si", "Si", "Si", "Si", "Si", "Si", "Si", "Si", "Si", "Si", "Si", "Si", "W", "W", "W", "W", "W", "W", "W", "Si", "Si", "Si", "Si", "Si", "Si", "Si", "Si", "Si", "Si", "Si", "Si", "Si", "Si", "W", "W", "W", "W", "W", "W", "W", "Si", "Si", "Si", "Si", "Si", "Si", "Si", "Si", "Si", "Si", "Si", "Si", "Si", "Si"], "positions_A": [[-11.865, -1.458, 20.677], [-11.876, 0.389, 19.152], [-11.838, 0.421, 22.364], [-13.484, 1.338, 20.681], [-13.474, 3.204, 19.156], [-13.494, 3.217, 22.37], [-15.094, 4.155, 20.633], [-15.008, 6.02, 19.076], [-15.164, 6.025, 22.323], [-10.236, 1.328, 20.609], [-10.351, 3.166, 19.031], [-10.194, 3.204, 22.286], [-11.868, 4.138, 20.664], [-11.869, 6.018, 19.182], [-11.865, 5.989, 22.401], [-13.482, 6.945, 20.702], [-13.47, 8.804, 19.19], [-13.491, 8.816, 22.409], [-8.66, 4.142, 20.488], [-8.7, 6.084, 19.042], [-8.616, 5.935, 22.302], [-10.256, 6.938, 20.694], [-10.253, 8.806, 19.196], [-10.238, 8.806, 22.41], [-11.862, 9.739, 20.702], [-11.886, 11.514, 19.058], [-11.821, 11.66, 22.314], [-5.385, 4.163, 20.512], [-5.379, 6.105, 19.06], [-5.431, 5.966, 22.304], [-7.035, 6.936, 20.614], [-7.026, 8.823, 19.156], [-7.014, 8.776, 22.373], [-8.629, 9.74, 20.686], [-8.552, 11.543, 19.075], [-8.658, 11.654, 22.316], [-10.237, 12.519, 20.512], [-10.235, 14.405, 18.884], [-10.256, 14.412, 22.159], [0.029, 0.012, 16.139], [-2.559, 3.585, 16.122], [-4.408, -0.39, 16.129], [-6.21, -4.412, 16.139], [-5.088, 7.174, 16.13], [-6.933, 3.2, 16.233], [-8.772, -0.775, 16.129], [-9.223, 4.286, 16.194], [-8.528, -3.32, 16.254], [-2.281, 1.064, 16.266], [-4.134, -2.912, 16.255], [-3.0, 8.681, 16.259], [-4.824, 4.668, 16.193], [-6.692, 0.674, 16.195], [-7.16, 5.723, 16.21], [-6.487, -1.885, 16.251], [-8.338, -5.863, 16.26], [-2.093, -1.477, 16.24], [-9.028, 1.728, 16.202], [-2.776, 6.115, 16.269], [-4.631, 2.116, 16.216], [-10.045, 1.0, 13.893], [-1.27, 1.8, 13.893], [-3.118, -2.2, 13.893], [-8.198, 5.0, 13.893], [-3.81, 5.4, 13.893], [-5.658, 1.4, 13.893], [-7.505, -2.6, 13.893], [-7.958, 2.473, 13.95], [-7.265, -5.127, 13.95], [-1.03, -0.727, 13.95], [-6.111, 6.473, 13.95], [-9.806, -1.527, 13.95], [-3.57, 2.873, 13.95], [-5.418, -1.127, 13.95], [-5.898, 3.927, 13.95], [-5.205, -3.673, 13.95], [-10.285, 3.527, 13.95], [-4.05, 7.927, 13.95], [-7.745, -0.073, 13.95], [-1.51, 4.327, 13.95], [-3.357, 0.327, 13.95], [-8.775, -0.8, 11.657], [0.0, 0.0, 11.657], [-5.08, 7.2, 11.657], [-6.928, 3.2, 11.657], [-2.54, 3.6, 11.657], [-4.388, -0.4, 11.657], [-6.235, -4.4, 11.657], [-6.688, 0.673, 11.641], [-9.228, 4.273, 11.641], [-2.993, 8.672, 11.641], [-4.841, 4.673, 11.641], [-8.535, -3.327, 11.641], [-2.3, 1.073, 11.641], [-4.148, -2.927, 11.641], [-4.628, 2.127, 11.641], [-7.168, 5.727, 11.641], [-9.015, 1.727, 11.641], [-2.78, 6.127, 11.641], [-6.475, -1.873, 11.641], [-8.322, -5.873, 11.641], [-2.087, -1.473, 11.641], [-7.505, -2.6, 9.414], [-10.045, 1.0, 9.414], [-3.81, 5.4, 9.414], [-5.658, 1.4, 9.414], [-1.27, 1.8, 9.414], [-3.118, -2.2, 9.414], [-8.198, 5.0, 9.414], [-5.418, -1.127, 9.346], [-7.958, 2.473, 9.346], [-9.806, -1.527, 9.346], [-3.57, 2.873, 9.346], [-7.265, -5.127, 9.346], [-1.03, -0.727, 9.346], [-6.111, 6.473, 9.346], [-3.357, 0.327, 9.346], [-5.898, 3.927, 9.346], [-7.745, -0.073, 9.346], [-1.51, 4.327, 9.346], [-5.205, -3.673, 9.346], [-10.285, 3.527, 9.346], [-4.05, 7.927, 9.346], [-6.235, -4.4, 7.189], [-8.775, -0.8, 7.189], [-2.54, 3.6, 7.189], [-4.388, -0.4, 7.189], [0.0, 0.0, 7.189], [-5.08, 7.2, 7.189], [-6.928, 3.2, 7.189], [-4.148, -2.927, 7.0], [-6.688, 0.673, 7.0], [-8.535, -3.327, 7.0], [-2.3, 1.073, 7.0], [-9.228, 4.273, 7.0], [-2.993, 8.672, 7.0], [-4.841, 4.673, 7.0], [-2.087, -1.473, 7.0], [-4.628, 2.127, 7.0], [-6.475, -1.873, 7.0], [-8.322, -5.873, 7.0], [-7.168, 5.727, 7.0], [-9.015, 1.727, 7.0], [-2.78, 6.127, 7.0]]}, "structure_after_dft": {"cell_A": [[-3.233, 11.199, 0.0], [-8.082, -8.4, 0.0], [0.0, 0.0, 29.41]], "symbols": ["W", "S", "Se", "W", "S", "Se", "W", "S", "Se", "W", "S", "Se", "W", "S", "Se", "W", "S", "Se", "W", "S", "Se", "W", "S", "Se", "W", "S", "Se", "W", "S", "Se", "W", "S", "Se", "W", "S", "Se", "W", "S", "Se", "W", "W", "W", "W", "W", "W", "W", "Si", "Si", "Si", "Si", "Si", "Si", "Si", "Si", "Si", "Si", "Si", "Si", "Si", "Si", "W", "W", "W", "W", "W", "W", "W", "Si", "Si", "Si", "Si", "Si", "Si", "Si", "Si", "Si", "Si", "Si", "Si", "Si", "Si", "W", "W", "W", "W", "W", "W", "W", "Si", "Si", "Si", "Si", "Si", "Si", "Si", "Si", "Si", "Si", "Si", "Si", "Si", "Si", "W", "W", "W", "W", "W", "W", "W", "Si", "Si", "Si", "Si", "Si", "Si", "Si", "Si", "Si", "Si", "Si", "Si", "Si", "Si", "W", "W", "W", "W", "W", "W", "W", "Si", "Si", "Si", "Si", "Si", "Si", "Si", "Si", "Si", "Si", "Si", "Si", "Si", "Si"], "positions_A": [[-11.771, -1.438, 20.513], [-11.767, 0.38, 18.977], [-11.741, 0.446, 22.182], [-13.402, 1.336, 20.492], [-13.397, 3.232, 18.984], [-13.447, 3.222, 22.183], [-15.012, 4.174, 20.422], [-14.814, 6.076, 18.806], [-15.112, 6.045, 22.095], [-10.139, 1.316, 20.412], [-10.378, 3.143, 18.793], [-10.109, 3.204, 22.068], [-11.809, 4.146, 20.507], [-11.762, 6.042, 19.061], [-11.795, 5.983, 22.281], [-13.383, 6.949, 20.556], [-13.377, 8.804, 19.059], [-13.42, 8.821, 22.279], [-8.635, 4.161, 20.241], [-8.724, 6.157, 18.81], [-8.528, 5.897, 22.11], [-10.173, 6.958, 20.586], [-10.174, 8.807, 19.095], [-10.145, 8.82, 22.308], [-11.779, 9.727, 20.578], [-11.817, 11.386, 18.805], [-11.705, 11.684, 22.1], [-5.262, 4.206, 20.239], [-5.275, 6.225, 18.797], [-5.346, 5.951, 22.077], [-6.969, 6.928, 20.431], [-6.975, 8.801, 19.009], [-6.91, 8.752, 22.205], [-8.533, 9.722, 20.546], [-8.386, 11.447, 18.803], [-8.578, 11.675, 22.089], [-10.136, 12.46, 20.243], [-10.167, 14.408, 18.691], [-10.167, 14.41, 21.837], [0.052, 0.017, 16.248], [-2.599, 3.579, 16.246], [-4.439, -0.36, 16.27], [-6.183, -4.443, 16.268], [-5.091, 7.137, 16.268], [-6.928, 3.2, 16.253], [-8.768, -0.734, 16.264], [-9.22, 4.274, 16.206], [-8.521, -3.313, 16.34], [-2.269, 1.043, 16.38], [-4.138, -2.901, 16.372], [-3.013, 8.685, 16.381], [-4.847, 4.651, 16.191], [-6.706, 0.687, 16.195], [-7.153, 5.715, 16.209], [-6.493, -1.9, 16.344], [-8.359, -5.842, 16.356], [-2.098, -1.48, 16.32], [-9.014, 1.752, 16.205], [-2.762, 6.105, 16.364], [-4.637, 2.123, 16.217], [-10.045, 1.0, 13.994], [-1.27, 1.8, 13.994], [-3.118, -2.2, 13.994], [-8.198, 5.0, 13.994], [-3.81, 5.4, 13.994], [-5.658, 1.4, 13.994], [-7.505, -2.6, 13.994], [-7.958, 2.473, 14.018], [-7.265, -5.127, 14.018], [-1.03, -0.727, 14.018], [-6.111, 6.473, 14.018], [-9.806, -1.527, 14.018], [-3.57, 2.873, 14.018], [-5.418, -1.127, 14.018], [-5.898, 3.927, 14.018], [-5.205, -3.673, 14.018], [-10.285, 3.527, 14.018], [-4.05, 7.927, 14.018], [-7.745, -0.073, 14.018], [-1.51, 4.327, 14.018], [-3.357, 0.327, 14.018], [-8.775, -0.8, 11.728], [0.0, 0.0, 11.728], [-5.08, 7.2, 11.728], [-6.928, 3.2, 11.728], [-2.54, 3.6, 11.728], [-4.388, -0.4, 11.728], [-6.235, -4.4, 11.728], [-6.688, 0.673, 11.716], [-9.228, 4.273, 11.716], [-2.993, 8.672, 11.716], [-4.841, 4.673, 11.716], [-8.535, -3.327, 11.716], [-2.3, 1.073, 11.716], [-4.148, -2.927, 11.716], [-4.628, 2.127, 11.716], [-7.168, 5.727, 11.716], [-9.015, 1.727, 11.716], [-2.78, 6.127, 11.716], [-6.475, -1.873, 11.716], [-8.322, -5.873, 11.716], [-2.087, -1.473, 11.716], [-7.505, -2.6, 9.463], [-10.045, 1.0, 9.463], [-3.81, 5.4, 9.463], [-5.658, 1.4, 9.463], [-1.27, 1.8, 9.463], [-3.118, -2.2, 9.463], [-8.198, 5.0, 9.463], [-5.418, -1.127, 9.418], [-7.958, 2.473, 9.418], [-9.806, -1.527, 9.418], [-3.57, 2.873, 9.418], [-7.265, -5.127, 9.418], [-1.03, -0.727, 9.418], [-6.111, 6.473, 9.418], [-3.357, 0.327, 9.418], [-5.898, 3.927, 9.418], [-7.745, -0.073, 9.418], [-1.51, 4.327, 9.418], [-5.205, -3.673, 9.418], [-10.285, 3.527, 9.418], [-4.05, 7.927, 9.418], [-6.235, -4.4, 7.265], [-8.775, -0.8, 7.265], [-2.54, 3.6, 7.265], [-4.388, -0.4, 7.265], [0.0, 0.0, 7.265], [-5.08, 7.2, 7.265], [-6.928, 3.2, 7.265], [-4.148, -2.927, 7.107], [-6.688, 0.673, 7.107], [-8.535, -3.327, 7.107], [-2.3, 1.073, 7.107], [-9.228, 4.273, 7.107], [-2.993, 8.672, 7.107], [-4.841, 4.673, 7.107], [-2.087, -1.473, 7.107], [-4.628, 2.127, 7.107], [-6.475, -1.873, 7.107], [-8.322, -5.873, 7.107], [-7.168, 5.727, 7.107], [-9.015, 1.727, 7.107], [-2.78, 6.127, 7.107]]}}], "notes_on_the_results": {"notes": ["the sheet is polar, so its ionisation energy and affinity are those of the side that faces the contact; on the free sheet's far side the vacuum level differs from that side's by −0.71 eV, in r²SCAN", "some of the sheet's atoms lie about a bond's length from the contact's, so mixed states may lie in its gap"]}, "run_times": ["starting structure from the learned potential PET-MAD, 2 runs (123 to 144 atoms): 75 to 100 s each on 16 vCPUs (AMD EPYC).", "r²SCAN+rVV10 relaxation in our DFT code, 2 runs (123 to 144 atoms): 712 to 1,730 s each on 60 vCPUs (AMD EPYC, Intel Xeon).", "r²SCAN+rVV10 single point in our DFT code, 2 runs (123 to 144 atoms): 232 to 371 s each on 60 vCPUs (Intel Xeon).", "r²SCAN+rVV10 single points on the whole and its two parts in our DFT code, 2 runs (123 to 144 atoms): 151 to 218 s each on 60 vCPUs (AMD EPYC)."]}